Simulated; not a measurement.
{"step": "CH2NH2* → CH2NH* + H*", "face": "Mo₅Si₃(110)", "about": "Part of a network of reactions for the thermal atomic layer deposition of Mo5Si3 on itself. The slab was cut from the crystal at rev-vdW-DF2's lattice (a = 9.661, c = 4.905 Å), and is 6.8 Å thick, with its lowest 39% of atoms held and Si outermost. In rev-vdW-DF2 it had the lowest surface energy of 18 endings of 3 low-index faces that aren't polar, each in its smallest cell, at chemical potentials midway between those of the film's equilibria with its two neighbouring solids. In rev-vdW-DF2's tests of this slab with Cl, CO and an adatom, a finer k-mesh than the energies' moved an energy of adsorption by up to 0.01 eV (0.7%), a wider cell (where the site was the same) by 0.010 eV (0.5%), and more held layers by 0.11 eV (5.8%), where the percentages are of those energies' mean size.", "method": "Plane-wave PAW DFT in our DFT code. rev-vdW-DF2 made the structures and vibrations, from starts that learned potentials proposed, and r²SCAN+rVV10, optB88-vdW and RPBE are single points on those structures. optB88-vdW is close kin to rev-vdW-DF2, so their agreement shows little, and RPBE has no dispersion, so it binds large fragments too weakly. A star marks what is adsorbed. Each fragment is alone in its cell on a clean face, where a film that grows is crowded and rough. Energies are electronic, with no zero-point energy unless they say so. The slab is Mo30Si24, with its lowest 21 atoms held, in a cell of 1.01 nm² by 22.5 Å, with a dipole correction. Its k-mesh is 2×2 shifted for structures and 3×3 for energies, which are extrapolated from a Gaussian smearing of 0.2 eV. Each energy had a search for lower electronic states. rev-vdW-DF2's also tested for a magnet, and the other methods have spin only where it found one. Wavenumbers are with the slab held still, so by the reduced mass the stretch of a bond to one of its atoms is too low, by up to about half where that atom is much the lighter. Reactants and products are each at their lowest found, and apart, from runs that aren't among those timed here. Atoms count as bonded within 1.22 times the sum of their covalent radii plus 0.1 Å, and hollows of different stacking aren't told apart.", "search": "The learned potential PET-MAD began 18 scans and 40 guesses with the bonds half made, and refined the lowest, which it also tried at 24 other places. Another learned potential climbed from 32 copies of the lowest tops. DFT tried 3 of the lowest paths, and a lower one may exist. Moves between sites and conformers are taken to be faster than the step. One calculator jumped between all these structures, which is the likely cause of any warning on its trajectory's energy.", "known_errors": ["Against 15 barriers of small molecules on Ru, Rh, Ir and NiAl, derived from measurements (three are those of functionals that match molecular beams, one of them RPBE), the mean absolute error was 0.41 eV (46% of the mean size) in rev-vdW-DF2, 0.50 (55%) in r²SCAN+rVV10, 0.35 (39%) in optB88-vdW and 0.16 (18%) in RPBE. On average rev-vdW-DF2 put the 7 from the gas 0.56 eV (77%) too low, the 5 splittings on the surface 0.29 eV (31%) too low and the 3 recombinations 0.28 eV (22%) too high. In rev-vdW-DF2, 29 differences between them of over 0.2 eV (0.87 on average) were 58% off, and 86% had the right sign. So rev-vdW-DF2 missed our pass mark (0.2 eV and 25%, with differences under 50% off and 85% right in sign). RPBE met it. Trends between faces are barely tested. No measured case had a halogen, a precursor or a large ligand, or was on Mo or a silicide.", "A random 162 steps were searched again on PET-MAD alone, about three times as hard and from another seed. In rev-vdW-DF2 its top was over 0.1 eV lower (about 14% of a typical barrier) in 24, and that much higher in 11. Only 10 of the lower ones were converged saddles that lead to the products, and those were at most 0.5 eV lower.", "As a test of the program alone, VASP made r²SCAN+rVV10 single points on the same structures for 1099 steps of smaller fragments without spin. Its barriers differed from our DFT code's by a mean 0.004 eV (0.6% of their mean size), and by at most 0.03."], "outcome": "The top is a saddle that was converged on DFT's forces, with a negative curvature along its mode. DFT relaxations from its two sides gave the structures before and after it. Those could stop at 0.05 eV/Å, so either may be a shelf and no true minimum.", "top_above_the_reactants_eV": {"rev-vdW-DF2": 1.0, "r²SCAN+rVV10": 1.03, "optB88-vdW": 1.06, "RPBE": 1.17, "range": "0.17 eV, 16% of their mean size (0.06 eV without RPBE)"}, "reaction_energy_eV": {"rev-vdW-DF2": -0.69, "r²SCAN+rVV10": -0.76, "optB88-vdW": -0.68, "RPBE": -0.54, "range": "0.22 eV, 33% of their mean size (0.08 eV without RPBE)", "signs": "agree"}, "rates": {"about": "By transition-state theory, at kT/h over the highest in free energy of the top and the two sides, with no tunnelling, diffusion or count of equivalent paths. Where two fragments meet, a constant is per site, and is to be multiplied by both coverages. The adsorbate's atoms vibrate harmonically on a rigid slab, with imaginary modes and those under 50 cm⁻¹ raised to that, which understates the entropy of what is loosely bound.", "°C": [200, 300, 400], "forward": {"rev-vdW-DF2_zero_point_change_to_the_top_eV": -0.17, "rev-vdW-DF2_prefactor_over_the_top_at_300_°C_per_s": "1.1e+12", "log10_rate_constant_per_s": {"rev-vdW-DF2": [3.1, 4.7, 5.8], "r²SCAN+rVV10": [2.8, 4.5, 5.6], "optB88-vdW": [2.5, 4.2, 5.3], "RPBE": [1.3, 3.2, 4.5], "range": [1.8, 1.5, 1.3], "range_without_RPBE": [0.6, 0.5, 0.5]}}, "backward": {"rev-vdW-DF2_zero_point_change_to_the_top_eV": -0.04, "rev-vdW-DF2_prefactor_over_the_top_at_300_°C_per_s": "1.3e+13", "log10_rate_constant_per_s": {"rev-vdW-DF2": [-4.6, -1.4, 0.8], "r²SCAN+rVV10": [-5.6, -2.3, 0.1], "optB88-vdW": [-5.1, -1.9, 0.4], "RPBE": [-4.8, -1.6, 0.6], "range": [1.0, 0.9, 0.7], "range_without_RPBE": [1.0, 0.9, 0.7]}}}, "in_rev-vdW-DF2": {"apart": {"CH2NH2*": "C to 1 Mo; N to 1 Mo", "CH2NH*": "C to 1 Si; N to 2 Mo", "H*": "H to 2 Mo"}, "along_the_path": {"before": {"eV_against_the_top_on_the_structures_mesh": -0.53, "parting_N4–H6_Å": 1.03, "bonded": "C to 1 Si; N to 1 Mo"}, "top": {"eV_against_the_top_on_the_structures_mesh": 0.0, "parting_N4–H6_Å": 1.45, "bonded": "C to 1 Si; N to 2 Mo; H to 1 Mo"}, "after": {"eV_against_the_top_on_the_structures_mesh": -0.95, "parting_N4–H6_Å": 2.54, "bonded": "C to 1 Si; N to 2 Mo; H to 1 Mo and 1 Si"}}, "at_the_top": {"bonds_to_the_slab_Å": {"C1–Si(s)": [1.95], "N4–Mo(s)": [2.15, 2.27], "H6–Mo(s)": [1.77]}, "own_bonds_Å": {"C1–H2": 1.1, "C1–H3": 1.1, "C1–N4": 1.48, "N4–H5": 1.03}, "bader_charge_e": -0.88, "bader_charges_e": {"C1": -0.3, "H2": 0.02, "H3": 0.02, "N4": -1.03, "H5": 0.38, "H6": 0.03}, "work_function_eV": {"clean": 4.92, "with_it": 4.36}, "d_band_centre_of_the_bonded_atoms_when_clean_eV": -0.32, "largest_move_of_a_slab_atom_Å": 0.27, "wavenumbers_cm-1": "1111i 230 265 337 461 500 557 720 942 960 1122 1147 1251 1385 1733 2885 2945 3319", "structure_Å": "C1 0.00 0.00 0.98; H2 0.37 0.87 1.54; H3 -0.82 -0.48 1.53; N4 1.12 -0.94 0.73; H5 1.68 -1.12 1.57; H6 0.63 -2.30 0.85; Si(s) -0.64 0.56 -0.78; Mo(s) 2.31 -0.32 -0.95; Mo(s) 0.49 -2.38 -0.92"}}, "run_times": ["a search for a fragment's poses with the learned potential PET-MAD (60 atoms): 207 s on 16 vCPUs (Intel Xeon).", "a search for a step's saddles with the learned potential PET-MAD (60 atoms): 560 s on 16 vCPUs (AMD EPYC).", "rev-vdW-DF2 search for a saddle and its ends in our DFT code, with the learned potential PET-MAD choosing the steps, 2 runs (60 atoms): 257 to 549 s each on 16 vCPUs (AMD EPYC, Intel Xeon).", "rev-vdW-DF2 relaxation of a slab in our DFT code (54 atoms): 20 s on 16 vCPUs (AMD EPYC).", "rev-vdW-DF2 single point on a slab in our DFT code, with a search for lower electronic states, 3 runs (54 to 60 atoms): 14 to 136 s each on 16 vCPUs (AMD EPYC, Intel Xeon).", "r²SCAN+rVV10 single point on a slab in our DFT code, with a search for lower electronic states, 2 runs (54 to 60 atoms): 105 to 121 s each on 16 vCPUs (Intel Xeon).", "optB88-vdW single point on a slab in our DFT code, with a search for lower electronic states, 2 runs (54 to 60 atoms): 19 to 33 s each on 16 vCPUs (AMD EPYC).", "RPBE single point on a slab in our DFT code, with a search for lower electronic states, 2 runs (54 to 60 atoms): 16 to 50 s each on 16 vCPUs (AMD EPYC, Intel Xeon).", "searches for saddles and their ends with a learned potential, and not DFT (60 atoms): 30 s on one shared H100.", "rev-vdW-DF2 force constants of an adsorbate by finite differences in our DFT code (60 atoms): 1,105 s on 16 vCPUs (Intel Xeon)."]}